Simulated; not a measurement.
{"formula": "BaSiS3", "space_group": "C2/c", "property": "band gap under pressure", "method": {"name": "r²SCAN+rVV10, from cells of slightly less and more volume with the shape and atoms relaxed, at 0 K", "program": "dft", "known_error": "In our tests of r²SCAN on nine mostly stiff crystals without moments, the gap's dE/d ln V was on average 1.0 eV from the measured one and its dE/dP 7 meV per GPa, though a soft crystal's error per GPa can be many times that."}, "notes": ["The remaining notes are on the crystal's structure and ground state.", "The gap in r²SCAN+rVV10 is typically 20 to 30% too narrow, by our tests."], "caution": "Some of these results are doubtful; see the notes after them.", "values": {"gap_slope_with_pressure_meV_per_GPa": -1.7, "gap_slope_with_log_volume_eV": 0.06, "least_direct_gap_slope_with_log_volume_eV": -0.45, "hydrostatic_bulk_modulus_GPa": 33.1}, "structure": {"cell": {"a": 15.601, "b": 8.994, "c": 13.532, "beta": 112.8}, "sites": [["Ba", "4c", 0.25, 0.25, 0], ["Ba", "8f", 0.0798, 0.2405, 0.5003], ["Si", "4e", 0, 0.6681, 0.25], ["Si", "8f", 0.1236, 0.039, 0.2515], ["S", "4e", 0, 0.1526, 0.25], ["S", "8f", 0.0492, 0.4372, 0.8977], ["S", "8f", 0.1185, 0.2025, 0.7504], ["S", "8f", 0.1281, 0.0932, 0.1041], ["S", "8f", 0.226, 0.0935, 0.3983]], "relaxed_in": "r²SCAN+rVV10", "starting_structure": "a calculated one from the Alexandria database"}, "ground_state": {"method": "r²SCAN+rVV10", "program": "dft", "energy_above_hull_meV_per_atom": 60, "band_gap_eV": 3.14, "magnetic_order": "none"}, "notes_on_the_results": {"notes": ["With 2% less and more volume (steps of 0.02 in ln V), and the shape and atoms relaxed, the pressure changes by +0.69 and −0.63 GPa, which is a bulk modulus of 33.1 GPa. Each 1% of volume changes a by 0.44%, b by 0.47% and c by 0.12%, and the angles too.", "The r²SCAN+rVV10 gap changes by −2 meV when squeezed and by 0 meV when stretched, so dE/d ln V is 0.06 eV and dE/dP is −1.7 meV per GPa. The two sides differ, so that slope is rough.", "The least direct gap changes by +9 meV when squeezed and by −9 meV when stretched, so its dE/d ln V is −0.45 eV and its dE/dP is 13.5 meV per GPa.", "A slope of under 1 eV in the volume is within the method's error, so even its sign is unsure."]}, "run_times": {"this_property": ["r²SCAN+rVV10 relaxation in a fixed cell, 7 runs (30 atoms, 60 k-points): from 30 s (3 steps) to 73 s (6 steps) on 16 vCPUs (AMD EPYC), summing to 5.5 min.", "r²SCAN+rVV10 single point with band energies, 3 runs (30 atoms, 15 k-points, bands at 32 k-points): 14 to 21 s each on 16 vCPUs (AMD EPYC), summing to 53 s.", "Together these used 1.7 vCPU-hours."]}}